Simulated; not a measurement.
{"formula": "Cs2HfBr6", "space_group": "Fm-3m", "property": "band gap", "method": {"name": "HSE06, without phonons or spin–orbit coupling, but for the values that name the coupling", "program": "dft"}, "notes": ["The change that spin–orbit coupling makes to the gap is from HSE06 made self-consistent with it."], "structure": {"cell": {"a": 10.764}, "sites": [["Cs", "8c", 0.25, 0.25, 0.25], ["Hf", "4a", 0, 0, 0], ["Br", "24e", 0.2427, 0, 0]], "relaxed_in": "r²SCAN+rVV10", "starting_structure": "a calculated one from the Materials Project"}, "values": {"band_gap_eV": 4.38, "gap_type": "indirect, but nearly direct", "valence_top_at": "Γ", "conduction_bottom_at": "X", "least_direct_gap_eV": 4.39, "least_direct_gap_at": "Γ", "band_gap_with_spin_orbit_eV": 4.22, "gap_type_with_spin_orbit": "direct, or nearly so", "least_direct_gap_with_spin_orbit_eV": 4.22}, "ground_state": {"method": "r²SCAN+rVV10", "program": "dft", "energy_above_hull_meV_per_atom": 0, "band_gap_eV": 3.6, "band_gap_with_spin_orbit_eV": 3.45, "magnetic_order": "none"}, "notes_on_the_results": {"on_the_method": {"known_error": "In our tests on ten ionic halides to which it gave 4 to 6 eV, HSE06 was 1.1 to 2.6 eV narrower than the measured band gap."}}, "run_times": {"this_property": ["HSE06 single point with band energies (9 atoms, 16 k-points, bands at 3 k-points): 9 s on 16 vCPUs (AMD EPYC).", "HSE06 single point (9 atoms, 16 k-points): 3 s on 16 vCPUs (AMD EPYC).", "HSE06+SOC single point (9 atoms, 16 k-points): 17 s on 16 vCPUs (AMD EPYC).", "Together these used 7.7 vCPU-minutes."]}}